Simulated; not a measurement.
{"formula": "AgAu5Bi", "space_group": "P4/mmm", "property": "Mössbauer parameters", "of": {"nucleus": "197Au"}, "method": {"name": "r²SCAN", "program": "dft", "known_error": "Those of linear gold(I) were 11 to 38% too small, and those of square-planar gold(III) up to 1.9 mm/s off, most of all where the measured one is near zero."}, "notes": ["Spin–orbit coupling is left out, which can move the gradients at and beside Au and Bi. In our tests it moved some heavy elements' by next to nothing, and Bi's in Bi₂Se₃ by over half."], "caution": "Some of these results are doubtful; see the notes after them.", "values": {"sites": {"Au1": {"isomer_shift_mm_per_s": null, "quadrupole_splitting_mm_per_s": -0.24, "Vzz_1e21_V_per_m2": -2.29, "asymmetry": 0, "Vzz_axis": "along c"}, "Au2": {"isomer_shift_mm_per_s": null, "quadrupole_splitting_mm_per_s": 0.62, "Vzz_1e21_V_per_m2": 5.81, "asymmetry": 0.17, "Vzz_axis": "along c"}}}, "structure": {"cell": {"a": 4.05, "c": 8.694}, "sites": [["Ag", "1a", 0, 0, 0], ["Au", "1c", 0.5, 0.5, 0], ["Au", "4i", 0, 0.5, 0.2437], ["Bi", "1d", 0.5, 0.5, 0.5]], "relaxed_in": "r²SCAN", "starting_structure": "a calculated one from the Alexandria database"}, "ground_state": {"method": "r²SCAN", "program": "dft", "energy_above_hull_meV_per_atom": 63, "magnetic_order": "none"}, "notes_on_the_results": {"notes": ["The parameters are for atoms at rest. Velocities are for the γ ray of 77.3 keV. The splitting has the sign of eQVzz, for the ground level's tabulated quadrupole moment Q of +547 mb (Stone, IAEA, INDC(NDS)-0833, 2021). A site's number counts its element's sites in the structure's order.", "At Au1 the isomer shift comes out as +0.02 mm/s.", "At Au1, a coarser mesh of k-points changes the quadrupole splitting by 0.03 mm/s.", "At Au2 the isomer shift comes out as +0.90 mm/s.", "At Au2, a coarser mesh of k-points changes the quadrupole splitting by 0.04 mm/s.", "By Löwdin's projections in the DFT code, Au1's d orbitals hold 9.78 electrons, and dxy + dx²−y² − (dxz + dyz)/2 − dz² is +0.01, with z along the axis of Vzz; Au2's d orbitals hold 9.75 electrons, and dxy + dx²−y² − (dxz + dyz)/2 − dz² is +0.01, with z along the axis of Vzz. These counts move charge from anions to cations, so they compare only between sites with like neighbours, and to about 0.03 electron. A positive imbalance makes Vzz more positive, but uneven p orbitals, which aren't counted, often outweigh it.", "The isomer shift is against a source in Pt, from the density at the nucleus by a straight line that is fitted to the measured shifts of 12 sites. It misses those by nearly a fifth of their range, so the shift isn't given as a value."]}, "run_times": {"this_property": ["r²SCAN single point with electric field gradients (7 atoms, 2,700 k-points): 62 s on 4 vCPUs (Intel Xeon).", "r²SCAN single point with electric field gradients on a coarser k-mesh as a check (7 atoms, 1,210 k-points): 17 s on 4 vCPUs (Intel Xeon).", "r²SCAN single point (7 atoms, 576 k-points): 25 s on 4 vCPUs (Intel Xeon).", "Together these used 6.9 vCPU-minutes."]}}